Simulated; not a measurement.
{"formula": "Rb2AuBi", "space_group": "Cmcm", "property": "electric field gradients and quadrupole couplings", "method": {"name": "r²SCAN+rVV10", "program": "dft", "known_error": "These runs use's own PAW data, which differ from the ground state's."}, "notes": ["Spin–orbit coupling is left out, which can move the gradients at and beside Au and Bi. In our tests it moved some heavy elements' by next to nothing, and Bi's in Bi₂Se₃ by over half."], "caution": "The crystal's structure or ground state is in some doubt; see the notes after the results.", "values": {"sites": {"Rb": {"Vzz_1e21_V_per_m2": -1.21, "asymmetry": 0.42, "isotope": "87Rb", "quadrupole_coupling_size_MHz": 3.89, "highest_NQR_line_MHz": 2.0}, "Au": {"Vzz_1e21_V_per_m2": -44.5, "asymmetry": 0.11, "isotope": "197Au", "quadrupole_coupling_size_MHz": 589, "highest_NQR_line_MHz": 295}, "Bi": {"Vzz_1e21_V_per_m2": -36.2, "asymmetry": 0.16, "Vzz_axis": "along a", "isotope": "209Bi", "quadrupole_coupling_size_MHz": 369, "highest_NQR_line_MHz": 61.4}}}, "structure": {"cell": {"a": 11.088, "b": 7.94, "c": 6.935}, "sites": [["Rb", "8g", 0.1674, 0.3164, 0.25], ["Au", "4a", 0, 0, 0], ["Bi", "4c", 0, 0.7327, 0.25]], "relaxed_in": "r²SCAN+rVV10", "starting_structure": "a calculated one, made by putting other elements into a structure from the Materials Project or the Crystallography Open Database and relaxing it with the learned potential PET-OMat"}, "ground_state": {"method": "r²SCAN+rVV10", "program": "dft", "energy_above_hull_meV_per_atom": 0, "magnetic_order": "none"}, "notes_on_the_results": {"notes": ["The gradients are for atoms at rest. Vzz is the tensor's principal value of largest size. A coupling is the size of eQVzz/h, for the isotope's tabulated quadrupole moment Q (Stone, IAEA, INDC(NDS)-0833, 2021, and for Bi arXiv:2503.19488).", "By Löwdin's projections in the DFT code, Bi's p orbital along the axis of Vzz holds 1.62 electrons, and the two across it 1.36 each on average. These counts move charge from anions to cations, so they compare only between sites with like neighbours, and to about 0.03 electron. In our tests such counts followed large changes of a gradient, but not always those of about 10%.", "The gradient at Au is less sure than the known error says. Those of linear gold(I) were 11 to 38% too small, and those of square-planar gold(III) up to 1.9 mm/s off, most of all where the measured one is near zero.", "The remaining notes are on the crystal's structure and ground state.", "Spin–orbit coupling narrows the gap in r²SCAN+rVV10 little, if at all. In our tests on such compounds of Pb, Bi or Po, that gap was typically 20 to 30% narrower than HSE06's, which may itself be too wide.", "We don't give the band gap with spin–orbit coupling, which is in doubt."]}, "run_times": {"this_property": ["r²SCAN+rVV10 single point with electric field gradients (8 atoms, 144 k-points): 17 s on 4 vCPUs (Intel Xeon).", "r²SCAN+rVV10 single point (8 atoms, 144 k-points): 31 s on 4 vCPUs (Intel Xeon).", "Together these used 3.2 vCPU-minutes."]}}